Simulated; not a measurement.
{"formula": "NdN", "space_group": "Fm-3m", "property": "the gap and the moments in HISS, a hybrid with two range separations", "method": {"name": "a middle-range hybrid, starting from the crystal as relaxed in r²SCAN", "program": "dft", "run_in": "HISS", "in_general": "HISS has exact exchange only at middle range (Lucero et al., 2012). Spin–orbit coupling and zero-point motion are left out. Allowing for those, in our tests it usually beat HSE06 in main-group semiconductors above 1.5 eV (tetrahedral ones mostly within 0.3), copper and silver halides, and wide-gap ionic crystals, though there it stays too narrow. Narrower gaps were too wide, and transition-metal oxides' by up to 3 eV. The DFT code gives the levels and the moments, and our own scripts find the band edges among them.", "caveats": ["The 4f electrons of Nd are held in the core, so these bands lack their levels, some of which may really lie inside a gap.", "The authors of HISS fitted its three parameters partly to the band gaps of a small set of solids, and this crystal may have been among them.", "Our PAW files hold the 4f electrons of Nd in the core, as those of a trivalent ion, so its 4f moments and levels are left out unless a method treats that shell by name."]}, "notes": ["The DFT code calculated the crystal as relaxed in r²SCAN, with no atom moved, in HISS, which has exact exchange only at middle range, on PBE: at most 36%, where two electrons are 0.8 Å apart, and none where they meet or are far apart.", "The 4f electrons of Nd are held in the core, so these bands lack their levels, some of which may really lie inside a gap."], "values": {"band_gap_by_HISS_in_eV": 1.03, "excess_of_the_least_direct_gap_over_the_band_gap_by_HISS_in_eV": 0.14}, "structure": {"cell": {"a": 5.156}, "sites": [["Nd", "4a", 0, 0, 0], ["N", "4b", 0.5, 0.5, 0.5]], "relaxed_in": "r²SCAN", "starting_structure": "a measured one from the Crystallography Open Database"}, "notes_on_the_results": {"notes": ["Band gap (HISS): 1.03 eV, indirect, from Γ to X. The least direct gap is 1.17 eV, at X. r²SCAN's own gap is 0.12 eV, and its least direct gap is 0.22 eV."]}, "run_times": {"this_calculation": ["HISS single point with band energies, 2 runs (2 atoms, 432 k-points): 39 s (bands at 4 k-points) and 46 s (bands at 1 k-point) on 16 vCPUs (AMD EPYC)."]}}